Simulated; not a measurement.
{"formula": "Ba6BiAs2Br3", "space_group": "C2/m", "property": "Bader charges", "method": {"name": "r²SCAN+rVV10, with Bader's analysis of the density", "program": "our DFT code", "known_error": "In our tests on over 100 crystals, our DFT code's and VASP's mean charges of an element differed by 0.01 e in the median, and by about 0.3 e at most, in perchlorates, where our DFT code's match a calculation with all the electrons."}, "notes": ["A Bader charge is not an oxidation state: in a salt it's usually smaller, and in an alloy it also counts how the atoms share the space.", "Our own script averages the atoms' charges, and gives any maximum of the density on a bond between two like atoms of a non-metal or metalloid to those atoms.", "The values leave out spin–orbit coupling.", "The remaining notes are on the crystal's structure and ground state.", "Without spin–orbit coupling, the gap in r²SCAN+rVV10 of a compound of Pb, Bi or Po can be far wider than the real one, as it is in PbTe and Bi₂Te₃.", "With spin–orbit coupling a gap in r²SCAN+rVV10 is usually too narrow, so it needn't be nearer the real one than the gap without."], "values": {"mean_charges_e": {"Ba": 1.35, "Bi": -1.77, "As": -1.88, "Br": -0.86}, "mean_basin_volumes_Å3": {"Ba": 30.8, "Bi": 58.4, "As": 48.5, "Br": 44.8}}, "structure": {"cell": {"a": 20.892, "b": 4.853, "c": 9.573, "beta": 101.84}, "sites": [["Ba", "4i", 0.1663, 0, 0.1083], ["Ba", "4i", 0.1739, 0, 0.5688], ["Ba", "4i", 0.4912, 0, 0.7494], ["Bi", "2a", 0, 0, 0], ["As", "4i", 0.3322, 0, 0.6617], ["Br", "2c", 0, 0, 0.5], ["Br", "4i", 0.3336, 0, 0.1662]], "relaxed_in": "r²SCAN+rVV10", "starting_structure": "a calculated one from the Alexandria database"}, "ground_state": {"method": "r²SCAN+rVV10", "program": "our DFT code", "energy_above_hull_meV_per_atom": 26, "magnetic_order": "none"}, "run_times": {"this_property": ["Our DFT code, r²SCAN+rVV10 single point with Bader charges (12 atoms, 96 k-points): 16 s on 16 vCPUs (Intel Xeon)."]}}